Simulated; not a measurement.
{"formula": "ReB2", "space_group": "P6_3/mmc", "property": "relaxed structure and ground state", "method": {"name": "vdW-DF2", "program": "VASP 6.6.1", "in_general": "The crystal is relaxed with density functional theory in VASP, a plane-wave PAW code, using vdW-DF2, a nonlocal van der Waals functional, with spin. DFT starts from a learned potential's guess (PET-MAD or PET-OMat) where that lies near the starting structure, and from the starting structure too where the guess goes far. A few collinear magnetic orders are tried wherever a moment survives, and the relaxation keeps the starting symmetry unless such an order lowers it. All this is at 0 K, for perfectly ordered crystals, without zero-point energy, spin–orbit coupling or a Hubbard U. VASP gives the energies, forces and stresses, and our own optimiser moves the atoms and the cell, with the stress corrected for the finite cutoff."}, "structure": {"cell": {"a": 2.957, "c": 7.599}, "sites": [["Re", "2c", "1/3", "2/3", 0.25], ["B", "4f", "1/3", "2/3", 0.5458]], "relaxed_in": "vdW-DF2", "starting_structure": "a measured one from the Crystallography Open Database", "before_relaxation": {"space_group": "P6_3/mmc", "cell": {"a": 2.9, "c": 7.478}, "sites": [["Re", "2c", "1/3", "2/3", 0.25], ["B", "4f", "1/3", "2/3", 0.548]]}}, "values": {"volume_Å3_per_atom": 9.59, "density_g_per_cm3": 11.99, "formation_energy_eV_per_atom": -0.302, "band_gap_eV": 0.0, "magnetic_order": "none"}, "measured": ["Measured at an unlisted temperature: a = 2.900 Å and c = 7.478 Å (Acta Crystallographica, 1962; COD 2310090). The relaxed volume is 5.7% larger. In the measured cell, the relaxed fractional coordinates put every atom within 0.02 Å of its measured place."], "notes_on_the_results": {"notes": ["Relaxed ReB₂: space group P6_3/mmc, 6 atoms in the primitive cell, 9.59 Å³ per atom, 11.99 g/cm³", "Neighbours: Re has 8 B (2 at 2.25 and 6 at 2.31 Å) and 6 Re at 2.96 Å. B has 3 B at 1.84 Å and 4 Re (1 at 2.25 and 3 at 2.31 Å).", "Formation energy: −0.302 eV per atom, from hcp Re (space group P6_3/mmc) and α-rhombohedral B (space group R-3m).", "Magnetism: no moments. No lower state came from starting with parallel spins.", "Band gap (vdW-DF2): none, so it is a metal. The density of states at the Fermi level, averaged over about 0.1 eV, is 0.22 per eV per atom."]}, "run_times": {"this_calculation": ["VASP, vdW-DF2 single point, 4 runs (6 atoms): from 23 s (605 k-points, light settings) to 41 s (1,014 k-points) on 16 vCPUs, summing to 2.1 min.", "The learned potential PET-OMat, finite-difference Hessian to precondition DFT's relaxation, 2 runs (6 atoms): 9 s each on 4 vCPUs (AMD EPYC).", "VASP, vdW-DF2 relaxation, 2 runs (6 atoms): 91 s (400 k-points, 4 steps) and 2.2 min (1,014 k-points, 3 steps) on 16 vCPUs (AMD EPYC).", "VASP, vdW-DF2 single point with band energies (6 atoms, 1,014 k-points, bands at 160 k-points): 63 s on 16 vCPUs (AMD EPYC).", "Together these used 1.9 vCPU-hours."]}}